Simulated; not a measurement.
{"series": "K in elemental metals, on the host's site", "what_changes": "the host", "about": "These values are gathered from the members' own records, and the series may have further members that aren't given here. A pair of members is compared in the methods that have both. The methods disagree on it if two put it in opposite orders, each by more than any stated margin, and it's otherwise too close to tell if one is within that margin. Signs are counted likewise. A percentage is null where the mean size is within the margin. Agreement between methods doesn't show that they're right.", "quantities": [{"quantity": "the solution energy from the guest's element, with the replaced atom going to its own pure element, in eV", "methods_and_checks": [{"for": ["Al", "Ti", "Cu", "Zr", "Nb", "Mo", "Ru", "Rh", "Ag", "Hf", "Ta", "W", "β-W", "Re", "Os", "Ir", "Au"], "about": "Calculated in the DFT code at 0 K, at r²SCAN's structures, which began from a learned potential's search. The other methods are single points. These solution energies haven't been checked against measurements."}, {"for": ["V", "Co", "fcc Co", "Ni", "Pd", "Pt"], "about": "The other methods are single points. These solution energies haven't been checked against measurements."}], "members": [{"member": "Al", "r²SCAN": 3.31, "PBEsol": 2.81, "RPBE": 3.13, "optB86b-vdW": 2.61}, {"member": "Ti", "r²SCAN": 4.72, "PBEsol": 4.46, "RPBE": 4.64, "optB86b-vdW": 4.36}, {"member": "V"}, {"member": "Co"}, {"member": "fcc Co"}, {"member": "Ni"}, {"member": "Cu", "r²SCAN": 4.21, "PBEsol": 4.19, "RPBE": 3.95, "optB86b-vdW": 3.76}, {"member": "Zr", "r²SCAN": 3.39, "PBEsol": 3.24, "RPBE": 3.42, "optB86b-vdW": 3.14}, {"member": "Nb", "r²SCAN": 5.45, "PBEsol": 5.41, "RPBE": 5.5, "optB86b-vdW": 5.23}, {"member": "Mo", "r²SCAN": 6.61, "PBEsol": 6.18, "RPBE": 6.57, "optB86b-vdW": 5.98}, {"member": "Ru", "r²SCAN": 6.61, "PBEsol": 6.63, "RPBE": 6.69, "optB86b-vdW": 6.31}, {"member": "Rh", "r²SCAN": 4.35, "PBEsol": 4.68, "RPBE": 4.57, "optB86b-vdW": 4.26}, {"member": "Pd"}, {"member": "Ag", "r²SCAN": 1.39, "PBEsol": 1.44, "RPBE": 1.29, "optB86b-vdW": 1.23}, {"member": "Hf", "r²SCAN": 3.91, "PBEsol": 3.64, "RPBE": 3.85, "optB86b-vdW": 3.53}, {"member": "Ta", "note": "Its own record lists a doubt.", "r²SCAN": 6.32, "PBEsol": 6.18, "RPBE": 6.29, "optB86b-vdW": 5.98}, {"member": "W", "r²SCAN": 7.89, "PBEsol": 7.11, "RPBE": 7.7, "optB86b-vdW": 6.87}, {"member": "β-W", "r²SCAN": 8.18, "PBEsol": 7.75, "RPBE": 8.1, "optB86b-vdW": 7.53}, {"member": "Re", "note": "Its own record lists a doubt.", "r²SCAN": 7.85, "PBEsol": 7.75, "RPBE": 7.97, "optB86b-vdW": 7.45}, {"member": "Os", "r²SCAN": 8.0, "PBEsol": 7.85, "RPBE": 8.02, "optB86b-vdW": 7.43}, {"member": "Ir", "r²SCAN": 5.19, "PBEsol": 5.17, "RPBE": 5.29, "optB86b-vdW": 4.8}, {"member": "Pt"}, {"member": "Au", "r²SCAN": 0.6, "PBEsol": 0.89, "RPBE": 0.77, "optB86b-vdW": 0.57}]}, {"quantity": "the migration barrier of the guest and a vacancy as a pair, along the easiest direction, in eV", "methods_and_checks": [{"for": ["Al", "Ti", "Cu", "Zr", "Nb", "Mo", "Ru", "Rh", "Ag", "Hf", "Ta", "W", "β-W", "Re", "Os", "Ir", "Au"], "about": "Calculated in the DFT code at 0 K, at r²SCAN's structures, which began from a learned potential's search. The other methods are single points. In metals, solutes' activation energies by vacancies were on average 6% off the measured ones, and their differences 74%. That misses our mark for the differences."}, {"for": ["V", "Co", "fcc Co", "Ni", "Pd", "Pt"], "about": "The other methods are single points. In metals, solutes' activation energies by vacancies were on average 6% off the measured ones, and their differences 74%. That misses our mark for the differences."}], "members": [{"member": "Al", "note": "In r²SCAN the guest binds a vacancy by more than one costs, so in equilibrium most guests would be paired, and its activation energy with equilibrium vacancies counts from the pair. Clusters with more vacancies weren't tried. Its own record lists a doubt.", "r²SCAN": 1.0, "PBEsol": 0.83, "RPBE": 0.86, "optB86b-vdW": 0.79}, {"member": "Ti", "note": "Its own record lists a doubt.", "r²SCAN": 1.35, "PBEsol": 1.27, "RPBE": 1.27, "optB86b-vdW": 1.26}, {"member": "V"}, {"member": "Co"}, {"member": "fcc Co"}, {"member": "Ni"}, {"member": "Cu", "note": "In r²SCAN the guest binds a vacancy by more than one costs, so in equilibrium most guests would be paired, and its activation energy with equilibrium vacancies counts from the pair. Clusters with more vacancies weren't tried. Its own record lists a doubt.", "r²SCAN": 1.24, "PBEsol": 1.23, "RPBE": 1.06, "optB86b-vdW": 1.12}, {"member": "Zr", "r²SCAN": 1.05, "PBEsol": 0.95, "RPBE": 0.97, "optB86b-vdW": 0.94}, {"member": "Nb", "r²SCAN": 1.49, "PBEsol": 1.43, "RPBE": 1.34, "optB86b-vdW": 1.38}, {"member": "Mo", "r²SCAN": 2.12, "PBEsol": 1.93, "RPBE": 1.9, "optB86b-vdW": 1.85}, {"member": "Ru", "r²SCAN": 2.68, "PBEsol": 2.79, "RPBE": 2.45, "optB86b-vdW": 2.6}, {"member": "Rh", "r²SCAN": 1.94, "PBEsol": 2.12, "RPBE": 1.8, "optB86b-vdW": 1.93}, {"member": "Pd"}, {"member": "Ag", "r²SCAN": 0.65, "PBEsol": 0.75, "RPBE": 0.57, "optB86b-vdW": 0.67}, {"member": "Hf", "r²SCAN": 1.37, "PBEsol": 1.21, "RPBE": 1.24, "optB86b-vdW": 1.19}, {"member": "Ta", "note": "Its own record lists a doubt.", "r²SCAN": 1.49, "PBEsol": 1.46, "RPBE": 1.36, "optB86b-vdW": 1.41}, {"member": "W", "r²SCAN": 2.53, "PBEsol": 2.33, "RPBE": 2.25, "optB86b-vdW": 2.25}, {"member": "β-W", "r²SCAN": 4.97, "PBEsol": 4.71, "RPBE": 4.65, "optB86b-vdW": 4.62}, {"member": "Re", "note": "Its own record lists a doubt.", "r²SCAN": 2.51, "PBEsol": 2.44, "RPBE": 2.33, "optB86b-vdW": 2.35}, {"member": "Os", "r²SCAN": 3.36, "PBEsol": 3.46, "RPBE": 3.11, "optB86b-vdW": 3.23}, {"member": "Ir", "r²SCAN": 2.53, "PBEsol": 2.67, "RPBE": 2.36, "optB86b-vdW": 2.46}, {"member": "Pt"}, {"member": "Au", "r²SCAN": 0.49, "PBEsol": 0.59, "RPBE": 0.49, "optB86b-vdW": 0.49}]}, {"quantity": "the activation energy with equilibrium vacancies, in eV", "methods_and_checks": [{"for": ["Al", "Ti", "Cu", "Zr", "Nb", "Mo", "Ru", "Rh", "Ag", "Hf", "Ta", "W", "β-W", "Re", "Os", "Ir", "Au"], "about": "Calculated in the DFT code at 0 K, at r²SCAN's structures, which began from a learned potential's search. The other methods are single points. In metals, solutes' activation energies by vacancies were on average 6% off the measured ones, and their differences 74%. That misses our mark for the differences."}, {"for": ["V", "Co", "fcc Co", "Ni", "Pd", "Pt"], "about": "The other methods are single points. In metals, solutes' activation energies by vacancies were on average 6% off the measured ones, and their differences 74%. That misses our mark for the differences."}], "members": [{"member": "Al", "note": "In r²SCAN the guest binds a vacancy by more than one costs, so in equilibrium most guests would be paired, and its activation energy with equilibrium vacancies counts from the pair. Clusters with more vacancies weren't tried. Its own record lists a doubt.", "r²SCAN": 1.0, "PBEsol": 0.83, "RPBE": 0.86, "optB86b-vdW": 0.79}, {"member": "Ti", "note": "Its own record lists a doubt.", "r²SCAN": 2.42, "PBEsol": 2.36, "RPBE": 2.23, "optB86b-vdW": 2.33}, {"member": "V"}, {"member": "Co"}, {"member": "fcc Co"}, {"member": "Ni"}, {"member": "Cu", "note": "In r²SCAN the guest binds a vacancy by more than one costs, so in equilibrium most guests would be paired, and its activation energy with equilibrium vacancies counts from the pair. Clusters with more vacancies weren't tried. Its own record lists a doubt.", "r²SCAN": 1.24, "PBEsol": 1.36, "RPBE": 1.06, "optB86b-vdW": 1.21}, {"member": "Zr", "r²SCAN": 2.67, "PBEsol": 2.52, "RPBE": 2.4, "optB86b-vdW": 2.52}, {"member": "Nb", "r²SCAN": 2.66, "PBEsol": 2.76, "RPBE": 2.49, "optB86b-vdW": 2.7}, {"member": "Mo", "r²SCAN": 3.91, "PBEsol": 3.83, "RPBE": 3.51, "optB86b-vdW": 3.69}, {"member": "Ru", "r²SCAN": 3.9, "PBEsol": 4.22, "RPBE": 3.62, "optB86b-vdW": 4.02}, {"member": "Rh", "r²SCAN": 2.88, "PBEsol": 3.35, "RPBE": 2.65, "optB86b-vdW": 3.1}, {"member": "Pd"}, {"member": "Ag", "r²SCAN": 1.05, "PBEsol": 1.29, "RPBE": 0.8, "optB86b-vdW": 1.2}, {"member": "Hf", "r²SCAN": 3.15, "PBEsol": 2.95, "RPBE": 2.84, "optB86b-vdW": 2.92}, {"member": "Ta", "note": "Its own record lists a doubt.", "r²SCAN": 2.93, "PBEsol": 3.04, "RPBE": 2.71, "optB86b-vdW": 2.96}, {"member": "W", "r²SCAN": 4.72, "PBEsol": 4.63, "RPBE": 4.25, "optB86b-vdW": 4.48}, {"member": "β-W", "r²SCAN": 5.45, "PBEsol": 5.38, "RPBE": 5.02, "optB86b-vdW": 5.2}, {"member": "Re", "note": "Its own record lists a doubt.", "r²SCAN": 3.68, "PBEsol": 4.08, "RPBE": 3.56, "optB86b-vdW": 3.9}, {"member": "Os", "r²SCAN": 4.9, "PBEsol": 5.22, "RPBE": 4.59, "optB86b-vdW": 4.97}, {"member": "Ir", "r²SCAN": 3.4, "PBEsol": 3.82, "RPBE": 3.11, "optB86b-vdW": 3.53}, {"member": "Pt"}, {"member": "Au", "r²SCAN": 0.51, "PBEsol": 0.88, "RPBE": 0.49, "optB86b-vdW": 0.77}]}, {"quantity": "the binding energy of the lowest pair of the guest and a vacancy, positive where they attract, in eV", "methods_and_checks": [{"for": ["Al", "Ti", "Cu", "Zr", "Nb", "Mo", "Ru", "Rh", "Ag", "Hf", "Ta", "W", "β-W", "Re", "Os", "Ir", "Au"], "about": "Calculated in the DFT code at 0 K, at r²SCAN's structures, which began from a learned potential's search. The other methods are single points. In metals, solutes' activation energies by vacancies were on average 6% off the measured ones, and their differences 74%. That misses our mark for the differences."}, {"for": ["V", "Co", "fcc Co", "Ni", "Pd", "Pt"], "about": "The other methods are single points. In metals, solutes' activation energies by vacancies were on average 6% off the measured ones, and their differences 74%. That misses our mark for the differences."}], "members": [{"member": "Al", "note": "In r²SCAN the guest binds a vacancy by more than one costs, so in equilibrium most guests would be paired, and its activation energy with equilibrium vacancies counts from the pair. Clusters with more vacancies weren't tried. Its own record lists a doubt.", "r²SCAN": 0.86, "PBEsol": 0.7, "RPBE": 0.79, "optB86b-vdW": 0.73}, {"member": "Ti", "note": "Its own record lists a doubt.", "r²SCAN": 1.26, "PBEsol": 1.13, "RPBE": 1.12, "optB86b-vdW": 1.11}, {"member": "V"}, {"member": "Co"}, {"member": "fcc Co"}, {"member": "Ni"}, {"member": "Cu", "note": "In r²SCAN the guest binds a vacancy by more than one costs, so in equilibrium most guests would be paired, and its activation energy with equilibrium vacancies counts from the pair. Clusters with more vacancies weren't tried. Its own record lists a doubt.", "r²SCAN": 1.16, "PBEsol": 1.12, "RPBE": 1.02, "optB86b-vdW": 1.05}, {"member": "Zr", "r²SCAN": 0.68, "PBEsol": 0.61, "RPBE": 0.62, "optB86b-vdW": 0.59}, {"member": "Nb", "r²SCAN": 1.62, "PBEsol": 1.53, "RPBE": 1.47, "optB86b-vdW": 1.48}, {"member": "Mo", "r²SCAN": 1.32, "PBEsol": 1.08, "RPBE": 1.18, "optB86b-vdW": 1.06}, {"member": "Ru", "r²SCAN": 1.59, "PBEsol": 1.61, "RPBE": 1.48, "optB86b-vdW": 1.51}, {"member": "Rh", "r²SCAN": 0.9, "PBEsol": 0.94, "RPBE": 0.91, "optB86b-vdW": 0.88}, {"member": "Pd"}, {"member": "Ag", "r²SCAN": 0.45, "PBEsol": 0.45, "RPBE": 0.41, "optB86b-vdW": 0.41}, {"member": "Hf", "r²SCAN": 0.73, "PBEsol": 0.61, "RPBE": 0.64, "optB86b-vdW": 0.59}, {"member": "Ta", "note": "Its own record lists a doubt.", "r²SCAN": 1.73, "PBEsol": 1.7, "RPBE": 1.59, "optB86b-vdW": 1.64}, {"member": "W", "r²SCAN": 1.42, "PBEsol": 1.11, "RPBE": 1.24, "optB86b-vdW": 1.05}, {"member": "β-W", "r²SCAN": 3.28, "PBEsol": 3.08, "RPBE": 3.1, "optB86b-vdW": 3.03}, {"member": "Re", "note": "Its own record lists a doubt.", "r²SCAN": 2.09, "PBEsol": 1.85, "RPBE": 1.9, "optB86b-vdW": 1.78}, {"member": "Os", "r²SCAN": 1.73, "PBEsol": 1.72, "RPBE": 1.59, "optB86b-vdW": 1.56}, {"member": "Ir", "r²SCAN": 0.79, "PBEsol": 0.69, "RPBE": 0.73, "optB86b-vdW": 0.68}, {"member": "Pt"}, {"member": "Au", "r²SCAN": 0.41, "PBEsol": 0.37, "RPBE": 0.44, "optB86b-vdW": 0.34}]}]}